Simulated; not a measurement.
{"material": "amorphous SiO₂/largely crystalline HfO₂ with an oxide layer of 50% Ga and 50% Tc", "family": "dipole layers between amorphous silica and largely crystalline hafnia", "design": {"dopant": "Ga", "codopant": "Tc", "share": 50}, "added_cations_1e14_per_cm2": {"Ga": 3.63, "Tc": 3.63}, "method": "Learned potentials made this structure. NEP89 quenched the two films, and PET-MAD relaxed them, and then, with every mass set to 25 u, melted the middle of the stack at 5000 K, held it at 3200 K for 4.5 ps, cooled it to 1400 K in 9 ps and then to 100 K, and relaxed it. r²SCAN at 500 eV (PAW, Γ point, dipole correction) then relaxed it for up to 12 steps, towards 0.12 eV/Å. Atoms tagged 0 stayed where the potentials put them, and those tagged 2 moved as one body. The undoped stacks' and crystalline oxides' values were calculated beforehand in the DFT code, with the same PAW files. A threshold shift is the vacuum step of a blank, which is the same stack with a layer of HfO₂, less this stack's. In trials with Tc alone, no chain of bonds joined the silica to the hafnia in 8 of 11 cells. The shift of such a cell is that of two separate faces with the oxide between them, and not of a bonded gate stack.", "check_against_measurements": "This method missed its check: for six elements, differences between mean shifts were 0.32 V off, where 0.25 was allowed and predicting no change gives 0.44. That supports a large change's direction, and not its size. The other quantities are unchecked. No measured shift was compared for Ga. No measured shift was compared for Tc.", "limits": "There is no silicon channel, gate metal or fixed charge, and the layer was put at the interface by hand. The potentials have no explicit long-range electrostatics. PET-MAD's energies favour large dipoles more than r²SCAN's do, so it probably exaggerates differences between layers. The slab's free faces can set its gap. The melt's height is fixed by an assumed volume for each oxide, which the added thickness mostly repeats.", "note": "This is one small glass. Its step scatters from glass to glass by 0.6 to 1.2 V, depending on the layer, so only the mean of many is a prediction. A state's shares are as the DFT code divides it among the atoms, and another division would give other shares.", "zero_of_the_shifts": "The blank only adds HfO₂ to HfO₂, which should shift nothing, yet its vacuum step lies 0.26 ± 0.05 V from that of the stack with no layer, for an unknown cause. So the zero of these shifts is unsure by about that much, and those from the blank were mostly more negative than the measured ones. This layer's mean shift is negative from the blank and positive from the stack with no layer, so the calculation doesn't show which way it moves a threshold.", "threshold_shift_of_all_cells_V": {"mean": -0.066, "standard_error": 0.079, "cells": 108, "mean_from_the_stack_with_no_layer": 0.228}, "r2SCAN": {"vacuum_step_hafnia_less_silica_eV": -1.274, "slab_gap_eV": 0.246, "highest_filled_state_shares": {"O": 0.95, "Si": 0.0, "Hf": 0.05, "Ga": 0.0, "Tc": 0.0}, "lowest_empty_state_shares": {"O": 0.5, "Si": 0.01, "Hf": 0.0, "Ga": 0.0, "Tc": 0.47}, "threshold_shift_V": 0.306, "largest_force_left_eV_per_angstrom": 0.71, "dopants": {"Ga": {"effective_coordination_number": 3.65, "oxygen_bond_angstrom": 1.833, "share_of_its_oxygens_on_Si": 0.43, "share_of_its_oxygens_on_Hf": 0.29}, "Tc": {"effective_coordination_number": 4.08, "oxygen_bond_angstrom": 1.727, "share_of_its_oxygens_on_Si": 0.12, "share_of_its_oxygens_on_Hf": 0.31}}, "Si_O_Si_bridges": 44, "oxygens_on_one_Si": 8, "O_O_bonds": 0}, "structure_from_the_learned_potentials": {"cell_angstrom": [10.5, 10.5, 31.0], "elements": "O O O Si O O Si O O Si Si Si O O Si Si O Si O Si O Si Si Si O O Si O Si O O O Si Si O O Si O O Si O O Si O O O O O O O O O O Si O Si Si O O Si O O O O O O O O Si O O O O Hf Hf O O O O O O O O Hf Hf O O Hf O O O Hf O O O O Hf Hf O O O O Hf O Hf O O O Hf O Hf Hf O O O O O Hf Hf Hf O O O Hf Hf O O Hf O Hf O O O Hf O Hf O O O O Hf O Hf O Ga O Tc O Tc O O O O O Ga O O O O O O O O Tc O O O O Ga O Tc Ga", "tags": "0110111100111100010000100000110111010111101111010000110011100111100010102121122122212112121111111122221112222122121112211221221112222211211222111111111111111111111111111111", "positions_angstrom": [[9.99, 1.163, 5.582], [6.88, 1.223, 11.044], [5.24, 0.756, 12.965], [6.334, 0.602, 7.372], [8.215, 9.409, 10.752], [7.882, 6.051, 17.205], [7.971, 3.717, 12.128], [0.018, 8.507, 9.493], [8.33, 4.993, 8.075], [7.31, 4.896, 9.339], [0.117, 1.632, 9.435], [4.182, 8.57, 9.978], [3.12, 0.864, 11.45], [0.74, 2.454, 10.714], [10.016, 8.405, 7.963], [2.273, 7.023, 7.192], [2.165, 5.665, 6.294], [6.875, 6.208, 11.758], [5.89, 4.426, 8.658], [10.462, 2.546, 6.372], [2.137, 4.033, 8.364], [7.879, 7.685, 6.149], [4.293, 4.345, 11.747], [8.198, 4.75, 6.458], [9.816, 9.944, 7.462], [5.176, 10.099, 6.82], [4.969, 8.501, 7.042], [7.59, 0.715, 6.354], [5.908, 1.946, 12.081], [7.164, 6.288, 10.144], [8.616, 7.689, 7.587], [4.831, 2.899, 11.315], [0.477, 6.38, 11.739], [8.527, 8.465, 12.011], [2.608, 6.528, 8.717], [7.752, 3.803, 10.474], [9.007, 10.452, 6.137], [9.214, 2.871, 12.558], [3.149, 4.772, 10.711], [7.802, 0.323, 10.102], [0.745, 9.934, 11.568], [3.49, 7.952, 6.598], [3.256, 7.669, 12.467], [7.089, 7.697, 12.325], [9.128, 1.16, 9.82], [3.527, 9.188, 12.952], [8.546, 9.016, 5.385], [7.947, 5.282, 12.553], [6.987, 0.029, 8.737], [0.841, 7.789, 7.242], [8.214, 6.169, 5.615], [1.482, 3.083, 6.011], [4.099, 7.392, 11.105], [4.186, 10.385, 12.065], [6.249, 7.796, 6.304], [5.566, 3.624, 7.26], [2.136, 5.199, 9.527], [5.476, 5.422, 11.917], [1.139, 0.408, 9.189], [2.477, 4.132, 6.779], [10.492, 2.224, 7.954], [6.747, 2.997, 12.955], [4.976, 9.736, 10.783], [2.642, 8.986, 9.731], [3.668, 4.283, 13.288], [5.664, 2.043, 7.572], [4.088, 3.887, 6.631], [4.992, 8.235, 8.631], [1.156, 9.551, 10.055], [6.736, 4.058, 6.211], [0.749, 5.661, 10.266], [9.41, 3.754, 6.028], [3.39, 0.351, 23.601], [8.92, 0.279, 21.5], [1.978, 5.608, 24.086], [0.603, 9.366, 18.272], [4.481, 8.822, 20.862], [8.599, 2.109, 25.565], [8.6, 9.105, 25.566], [2.022, 5.563, 21.816], [0.863, 0.358, 23.8], [6.114, 3.859, 23.801], [0.541, 9.109, 25.612], [6.14, 5.492, 20.456], [9.894, 0.357, 25.193], [2.021, 3.542, 20.156], [2.396, 7.099, 19.637], [1.979, 9.108, 24.086], [1.918, 2.2, 17.388], [8.6, 5.609, 25.568], [2.186, 9.153, 21.986], [6.315, 7.187, 17.12], [2.754, 2.064, 22.043], [8.799, 9.364, 13.34], [7.32, 5.809, 22.015], [7.432, 1.933, 21.9], [3.158, 7.435, 21.464], [6.627, 2.198, 20.156], [8.642, 7.352, 23.608], [3.349, 9.105, 25.559], [8.642, 0.353, 23.61], [0.54, 2.109, 25.614], [0.862, 2.085, 19.337], [4.483, 5.866, 21.473], [1.228, 5.335, 19.68], [6.115, 0.36, 23.8], [3.389, 3.855, 23.602], [0.861, 3.858, 23.798], [4.642, 7.358, 25.187], [9.945, 6.115, 20.459], [7.23, 9.109, 24.093], [1.977, 2.109, 24.085], [7.284, 9.02, 21.82], [5.788, 2.108, 25.614], [2.403, 5.013, 18.053], [5.163, 6.296, 18.696], [0.093, 6.622, 17.975], [4.642, 0.357, 25.186], [9.894, 3.857, 25.192], [8.818, 5.406, 18.818], [2.226, 0.7, 19.751], [0.864, 7.357, 23.8], [6.115, 7.359, 23.802], [3.415, 3.926, 21.57], [4.642, 3.857, 25.187], [5.789, 5.607, 25.615], [7.569, 6.953, 19.782], [6.231, 9.451, 20.067], [5.238, 3.56, 20.802], [7.229, 2.109, 24.092], [3.347, 2.106, 25.556], [3.349, 5.609, 25.557], [0.542, 5.607, 25.612], [9.894, 7.357, 25.192], [9.835, 1.336, 17.858], [8.721, 7.376, 21.483], [3.391, 7.353, 23.601], [5.172, 0.728, 20.388], [9.806, 9.024, 21.309], [8.639, 3.856, 23.61], [7.229, 5.608, 24.094], [5.789, 9.11, 25.614], [3.303, 0.246, 21.292], [7.438, 4.119, 19.547], [1.444, 1.06, 12.03], [8.77, 2.947, 15.911], [3.596, 5.325, 14.827], [3.902, 3.588, 15.711], [3.597, 2.396, 16.984], [4.67, 6.093, 16.083], [0.087, 8.405, 15.808], [10.193, 1.567, 20.788], [2.585, 7.787, 17.006], [2.023, 5.493, 15.282], [7.795, 9.229, 14.751], [7.108, 1.987, 17.843], [6.237, 8.826, 18.219], [0.456, 5.186, 12.798], [10.309, 4.018, 18.842], [8.13, 0.219, 15.837], [1.359, 2.198, 13.4], [3.811, 6.791, 13.724], [4.157, 0.92, 16.424], [0.849, 8.05, 17.269], [4.534, 2.77, 18.347], [7.712, 0.37, 19.855], [1.72, 7.342, 12.168], [9.658, 7.331, 11.762], [0.409, 3.421, 12.511], [6.645, 8.16, 15.444], [8.461, 1.612, 16.856], [3.438, 6.444, 18.138]]}, "structure_after_r2SCAN": {"cell_angstrom": [10.5, 10.5, 31.0], "elements": "O O O Si O O Si O O Si Si Si O O Si Si O Si O Si O Si Si Si O O Si O Si O O O Si Si O O Si O O Si O O Si O O O O O O O O O O Si O Si Si O O Si O O O O O O O O Si O O O O Hf Hf O O O O O O O O Hf Hf O O Hf O O O Hf O O O O Hf Hf O O O O Hf O Hf O O O Hf O Hf Hf O O O O O Hf Hf Hf O O O Hf Hf O O Hf O Hf O O O Hf O Hf O O O O Hf O Hf O Ga O Tc O Tc O O O O O Ga O O O O O O O O Tc O O O O Ga O Tc Ga", "tags": "0110111100111100010000100000110111010111101111010000110011100111100010102121122122212112121111111122221112222122121112211221221112222211211222111111111111111111111111111111", "positions_angstrom": [[9.99, 1.163, 5.582], [6.844, 1.249, 11.016], [5.194, 0.745, 12.953], [6.334, 0.602, 7.372], [8.176, 9.456, 10.876], [7.487, 5.197, 17.203], [7.912, 3.701, 12.138], [-0.003, 8.513, 9.499], [8.33, 4.993, 8.075], [7.31, 4.896, 9.339], [0.094, 1.624, 9.428], [4.162, 8.557, 9.967], [3.078, 0.83, 11.483], [0.708, 2.45, 10.716], [10.016, 8.405, 7.963], [2.273, 7.023, 7.192], [2.165, 5.665, 6.294], [6.79, 6.174, 11.765], [5.89, 4.426, 8.658], [10.462, 2.546, 6.372], [2.137, 4.033, 8.364], [7.879, 7.685, 6.149], [4.236, 4.301, 11.691], [8.198, 4.75, 6.458], [9.816, 9.944, 7.462], [5.176, 10.099, 6.82], [4.969, 8.501, 7.042], [7.59, 0.715, 6.354], [5.856, 1.924, 12.059], [7.085, 6.266, 10.159], [8.616, 7.689, 7.587], [4.771, 2.862, 11.27], [0.385, 6.36, 11.629], [8.452, 8.398, 12.046], [2.608, 6.528, 8.717], [7.76, 3.811, 10.479], [9.007, 10.452, 6.137], [9.143, 2.85, 12.596], [3.081, 4.779, 10.704], [7.778, 0.319, 10.116], [0.714, 9.921, 11.576], [3.49, 7.952, 6.598], [3.153, 7.648, 12.398], [6.986, 7.662, 12.323], [9.119, 1.136, 9.828], [3.478, 9.13, 12.947], [8.546, 9.016, 5.385], [7.858, 5.262, 12.58], [6.987, 0.029, 8.737], [0.841, 7.789, 7.242], [8.214, 6.169, 5.615], [1.482, 3.083, 6.011], [4.053, 7.361, 11.084], [4.152, 10.351, 12.082], [6.249, 7.796, 6.304], [5.566, 3.624, 7.26], [2.098, 5.203, 9.493], [5.381, 5.392, 11.965], [1.134, 0.412, 9.21], [2.477, 4.132, 6.779], [10.492, 2.224, 7.954], [6.665, 2.993, 12.934], [4.943, 9.705, 10.806], [2.622, 8.98, 9.734], [3.498, 4.183, 13.203], [5.664, 2.043, 7.572], [4.088, 3.887, 6.631], [4.992, 8.235, 8.631], [1.136, 9.547, 10.061], [6.736, 4.058, 6.211], [0.681, 5.643, 10.168], [9.41, 3.754, 6.028], [2.943, -0.404, 23.536], [8.532, -0.44, 21.46], [1.53, 4.853, 24.021], [-0.054, 8.591, 18.426], [4.049, 8.08, 20.786], [8.151, 1.354, 25.5], [8.153, 8.35, 25.502], [1.593, 4.819, 21.724], [0.415, -0.396, 23.736], [5.666, 3.105, 23.736], [0.093, 8.354, 25.548], [5.701, 4.752, 20.385], [9.447, -0.397, 25.128], [1.718, 2.852, 20.002], [2.024, 6.359, 19.553], [1.531, 8.353, 24.021], [1.427, 1.756, 17.304], [8.152, 4.855, 25.503], [1.758, 8.405, 21.91], [6.071, 6.535, 17.109], [2.273, 1.318, 21.944], [8.823, 9.028, 13.492], [6.886, 5.075, 21.934], [7.016, 1.187, 21.864], [2.747, 6.7, 21.416], [6.225, 1.456, 20.133], [8.194, 6.598, 23.543], [2.901, 8.351, 25.494], [8.195, -0.401, 23.545], [0.092, 1.354, 25.549], [0.481, 1.355, 19.34], [4.063, 5.116, 21.427], [0.841, 4.623, 19.62], [5.667, -0.394, 23.735], [2.942, 3.1, 23.538], [0.414, 3.103, 23.733], [4.194, 6.603, 25.122], [9.571, 5.417, 20.386], [6.783, 8.354, 24.028], [1.529, 1.354, 24.02], [6.852, 8.257, 21.759], [5.34, 1.354, 25.549], [1.995, 4.37, 17.852], [4.773, 5.573, 18.607], [-0.341, 5.908, 17.88], [4.194, -0.398, 25.121], [9.447, 3.103, 25.127], [8.392, 4.608, 18.824], [1.828, -0.06, 19.627], [0.416, 6.602, 23.735], [5.668, 6.605, 23.737], [3.005, 3.183, 21.518], [4.194, 3.103, 25.122], [5.341, 4.853, 25.55], [7.158, 6.203, 19.698], [5.81, 8.749, 20.04], [4.798, 2.818, 20.701], [6.781, 1.354, 24.027], [2.9, 1.351, 25.491], [2.901, 4.854, 25.492], [0.094, 4.852, 25.547], [9.447, 6.602, 25.127], [9.457, 0.66, 17.945], [8.294, 6.645, 21.426], [2.944, 6.599, 23.536], [4.74, 0.007, 20.338], [9.38, 8.291, 21.284], [8.192, 3.102, 23.545], [6.782, 4.854, 24.029], [5.341, 8.356, 25.549], [2.866, -0.495, 21.219], [7.043, 3.347, 19.562], [1.403, 1.042, 12.035], [8.377, 2.257, 15.965], [3.285, 5.193, 14.706], [3.43, 3.52, 15.616], [3.02, 2.194, 16.797], [4.223, 5.932, 16.078], [-0.616, 7.845, 15.839], [9.832, 0.871, 20.816], [1.972, 7.272, 17.036], [1.683, 5.382, 15.03], [8.122, 8.386, 14.978], [6.681, 1.271, 17.865], [5.86, 8.162, 18.185], [0.399, 5.162, 12.683], [9.944, 3.296, 18.826], [7.838, -0.485, 15.961], [1.301, 2.215, 13.388], [3.572, 6.676, 13.672], [3.552, 0.852, 15.984], [0.253, 7.419, 17.286], [4.047, 2.302, 18.117], [7.318, -0.359, 19.826], [1.62, 7.344, 12.066], [9.539, 7.253, 11.635], [0.328, 3.395, 12.421], [6.765, 7.401, 15.511], [8.086, 0.931, 16.929], [3.056, 5.795, 18.047]]}, "run_times": ["melt and quench of 2 cells with the learned potential PET-MAD, 64 runs (172 atoms): 3,094 to 6,171 s each on 4 vCPUs (AMD EPYC, Intel Xeon).", "r²SCAN relaxation, 128 runs (172 atoms): 133 to 1,219 s each on 16 vCPUs (AMD EPYC, Intel Xeon).", "HSE06 single point, 4 runs (172 atoms): 680 to 1,584 s each on 16 vCPUs (AMD EPYC, Intel Xeon)."]}